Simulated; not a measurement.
{"formula": "Nb2Au2Al", "space_group": "Cmmm", "property": "plasma frequency and Fermi velocity", "method": {"name": "r²SCAN", "program": "The DFT code and BoltzTraP2 26.3.1", "known_error": "In our tests on 28 metals, its plasma frequencies missed the measured ones by 13% in the median and were mostly too high, most of all in the magnets Fe and FeSn, at 1.7 and 2.6 times the measured."}, "notes": ["BoltzTraP2 interpolated the bands from 2592 irreducible k-points. The sums over the Fermi surface are at 300 K, without spin–orbit coupling. The plasma frequency is Drude's, unscreened. All electrons are taken to have one mean free path λ, which isn't calculated. Correlations that make electrons heavier are left out."], "values": {"plasma_frequency_eV": 4.25, "rms_fermi_velocity_1e5_m_per_s": 3.86, "resistivity_times_mean_free_path_1e-16_ohm_m2": 12.4, "lowest_plasma_frequency_eV": 3.01, "highest_plasma_frequency_eV": 5.58, "resistivity_times_mean_free_path_along_best_axis_1e-16_ohm_m2": 8.05, "resistivity_times_mean_free_path_along_worst_axis_1e-16_ohm_m2": 20.5}, "structure": {"cell": {"a": 4.509, "b": 13.195, "c": 2.875}, "sites": [["Nb", "4i", 0, 0.1035, 0], ["Au", "4j", 0, 0.3079, 0.5], ["Al", "2c", 0.5, 0, 0.5]], "relaxed_in": "r²SCAN", "starting_structure": "a calculated one from the Alexandria database"}, "ground_state": {"method": "r²SCAN", "program": "dft", "energy_above_hull_meV_per_atom": 39, "magnetic_order": "none"}, "notes_on_the_results": {"notes": ["The plasma frequency is 5.58 eV along c, 3.74 along a and 3.01 along b, with a root mean square of 4.25. On their own k-mesh, these sums have 0.79 states per eV and atom at the Fermi level.", "The resistivity times λ is 8.05 × 10⁻¹⁶ Ω m² along c, 14.6 along a and 20.5 along b, with a harmonic mean of 12.4."]}, "run_times": {"this_property": ["r²SCAN single point with band energies, 5 runs (5 atoms, 486 k-points): from 13 s (bands at 152 k-points) to 22 s (bands at 320 k-points) on 4 vCPUs (AMD EPYC), summing to 90 s.", "r²SCAN single point with band energies, 3 runs (5 atoms, 486 k-points): from 10 s (bands at 994 k-points) to 15 s (bands at 1,296 k-points) on 16 vCPUs (AMD EPYC), summing to 35 s.", "BoltzTraP2, band interpolation and Boltzmann transport, 4 runs (5 atoms, 4 bands): from 6 s (152 irreducible k-points) to 53 s (2,592 irreducible k-points) on 4 vCPUs (AMD EPYC), summing to 76 s.", "Together these used 20 vCPU-minutes."]}}